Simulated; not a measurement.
{"formula": "In2HfTeO8", "space_group": "Cmmm", "property": "electronic permittivity and Born charges", "method": {"name": "HSE06 perturbation theory, with the ions held, on the structure from r²SCAN", "program": "dft", "known_error": "In our tests of HSE06 on 19 crystals without moments, the electronic permittivity was typically 2% from the measured one, and at worst 35% too low."}, "notes": ["The indices and the reflectance, at normal incidence, hold well below the gap and above the vibrations, and the polarisability is by Clausius and Mossotti's relation. A single permittivity is a mean over directions, and the single index and the reflectance follow from the mean electronic permittivity. The principal indices are listed lowest first, and the birefringence is their spread.", "Tensors have x along a and y in the plane of a and b, and a Born tensor is that of the atom at its site's listed position, with a row for each direction of the field. An element's sites are numbered in the structure's order.", "The structure's stability wasn't tested in HSE06.", "The values leave out spin–orbit coupling.", "The remaining notes are on the crystal's structure and ground state.", "The gap of an oxide of Zn, Cd, In or tetravalent Sn in r²SCAN is often half the real one."], "structure": {"cell": {"a": 6.725, "b": 6.937, "c": 6.439}, "sites": [["In", "4k", 0, 0, 0.2502], ["Hf", "2b", 0.5, 0, 0], ["Te", "2c", 0.5, 0, 0.5], ["O", "4g", 0.2008, 0, 0], ["O", "4h", 0.2139, 0, 0.5], ["O", "8n", 0, 0.3179, 0.2703]], "relaxed_in": "r²SCAN", "starting_structure": "a calculated one from the Alexandria database"}, "values": {"electronic_permittivity": 3.94, "refractive_index": 1.98, "principal_refractive_indices": [1.887, 2.016, 2.047], "birefringence": 0.159, "reflectance_below_the_gap": 0.109, "electronic_polarisability_Å3_per_formula_unit": 17.7, "electronic_permittivity_tensor": [[4.06, 0, 0], [0, 3.56, 0], [0, 0, 4.19]], "born_charges_e": [{"site": "In", "mean": 3.64, "tensor": [[3.67, 0, 0], [0, 3.74, 0], [0, 0, 3.51]]}, {"site": "Hf", "mean": 5.34, "tensor": [[6.14, 0, 0], [0, 3.48, 0], [0, 0, 6.41]]}, {"site": "Te", "mean": 5.28, "tensor": [[5.62, 0, 0], [0, 4.32, 0], [0, 0, 5.91]]}, {"site": "O1", "mean": -2.45, "tensor": [[-3.84, 0, 0], [0, -1.39, 0], [0, 0, -2.13]]}, {"site": "O2", "mean": -2.09, "tensor": [[-3.12, 0, 0], [0, -1.22, 0], [0, 0, -1.93]]}, {"site": "O3", "mean": -2.21, "tensor": [[-1.3, 0, 0], [0, -2.52, -0.19], [0, 0.08, -2.81]]}]}, "ground_state": {"method": "r²SCAN", "program": "dft", "energy_above_hull_meV_per_atom": 78, "magnetic_order": "none"}, "run_times": {"this_property": ["HSE06 single point (12 atoms, 32 k-points): 15 s on 16 vCPUs (Intel Xeon).", "HSE06 DFPT permittivity and Born charges with their ground state (12 atoms, 32 k-points, further k-points of its own for the field's response): 67 s on 16 vCPUs (Intel Xeon).", "Together these used 22 vCPU-minutes."]}}